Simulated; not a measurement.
{"formula": "FePd14Zn", "space_group": "Amm2", "property": "band gap", "method": {"name": "HSE06, without phonons or spin–orbit coupling", "program": "dft", "known_error": "In our tests HSE06 closed several narrow gaps, of up to 0.3 eV, and an optical one of 0.75 eV. A zero can also be false where the real crystal has a lower symmetry."}, "notes": ["The remaining notes are on the crystal's structure and ground state.", "r²SCAN puts the magnetic metals Cr, Fe and Co too low in energy beside many of their compounds, so one that has been made can seem unstable, most of all where that element is among its competing phases.", "r²SCAN can give a metal moments that are too large, or that the real one lacks, and can choose the wrong order."], "structure": {"cell": {"a": 8.951, "b": 5.573, "c": 9.454}, "sites": [["Fe", "2a", 0, 0, 0], ["Pd", "2b", 0.5, 0, 0.1592], ["Pd", "2b", 0.5, 0, 0.6583], ["Pd", "4c", 0.2475, 0, 0.8312], ["Pd", "4c", 0.2494, 0, 0.3314], ["Pd", "4d", 0, 0.2495, 0.2598], ["Pd", "4e", 0.5, 0.2497, 0.9103], ["Pd", "8f", 0.2369, 0.2489, 0.0784], ["Zn", "2a", 0, 0, 0.5043]], "relaxed_in": "r²SCAN", "starting_structure": "a calculated one from the Alexandria database"}, "values": {"band_gap_eV": 0.0}, "ground_state": {"method": "r²SCAN", "program": "dft", "energy_above_hull_meV_per_atom": 42, "band_gap_eV": 0.0, "magnetic_order": "ferromagnetic"}, "notes_on_the_results": {"notes": ["Neither spin has a gap at the Fermi level in HSE06."]}, "run_times": {"this_property": ["HSE06 single point with band energies (16 atoms, 75 k-points, bands at 13 k-points, spin-polarised): 4.4 min on 16 vCPUs (Intel Xeon).", "HSE06 single point (16 atoms, 75 k-points, spin-polarised): 4.3 min on 16 vCPUs (Intel Xeon).", "Together these used 2.3 vCPU-hours."]}}